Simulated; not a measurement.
{"property": "adsorption energy beyond DFT", "adsorbate": "HBr", "adsorbate_name": "hydrogen bromide", "adsorbate_formula": "HBr", "surface": "a free monolayer of MoS₂", "series": ["Adsorption of the hydrides of Ge, As, Se and Br on a free monolayer of MoS₂, changing the element", "Adsorption of the hydrogen halides on a free monolayer of MoS₂, changing the halogen", "Adsorption of HBr on layered materials, changing the material"], "definition": "The energy of the slab with one adsorbate, less those of the relaxed clean slab and the free adsorbate, so that a negative one means binding. It has no zero-point, thermal or spin–orbit term.", "slab": "The sheet has the bulk crystal's lattice, and one atom is held so that it can't drift. Its cell has 32 S and 16 Mo, and one adsorbate on one side, which is 0.72 per nm².", "structures": "A value beyond DFT is from single points on r²SCAN+rVV10's lattice and structures, and not at its own minimum. The structure with the adsorbate is the lowest found in which it stays whole, from poses that learned potentials proposed. No atom of it is within bonding distance of the surface. It donates 1 hydrogen bond.", "methods": {"RPA": "Exact exchange and the RPA's correlation on PBEsol's orbitals, with PAW, cutoffs of 570 eV for the orbitals and 200 eV for the response, and the DFT code's own corrections for that cutoff and for the mesh. It takes the whole slab, without spin, in a cell 18 Å high, with the k-point (0.5, 0.5), and the free adsorbate in a box. rSE adds renormalised single excitations.", "the functionals": "Plane-wave PAW DFT, with a dipole correction and Gaussian smearing of 0.01 eV, extrapolated to none. r²SCAN+rVV10 relaxed the slabs at a cutoff of 570 eV with a shifted 2×2 mesh. rev-vdW-DF2, RPBE-D3, HSE06-D3 and ωB97M-V are self-consistent single points on those structures, at 510 eV (570 for ωB97M-V). D3 is the dftd3 library's, with zero damping for RPBE and Becke–Johnson damping for HSE06. The free adsorbate is in a box, at Γ. The DFT code's cutoffs are the middle of a smooth edge, and its single points have its search for lower electronic states. The slab's runs have no spin, and that with the adsorbate was tested for a magnetic state."}, "known_errors": {"beyond DFT": "This sort of face and adsorbate is unchecked against measurements. In 76 adsorptions on covalent faces, mostly weak ones (with a median of 0.4 eV), correcting a cluster to CCSD(T) moved RPA+rSE by 0.03 eV (6%) on average, and the RPA alone lay 0.09 eV (17%) from the result. In tests of convergence alone, a finer mesh or a higher response cutoff moved the RPA by 0.01 eV (1%) on average.", "the functionals": "Against 9 measured energies of hydrocarbons, N₂ and CO on graphite or graphene, r²SCAN+rVV10 passed our check. It missed them by 0.01 eV on average (3% of their mean), and changes between like cases by 0.02 eV (7%). The other methods' errors in the energies were 6% in rev-vdW-DF2 and 6% in RPBE-D3. None of those adsorbates had Br, so this case counts as unchecked. In 76 adsorptions of molecules on silicon and, less often, its oxide and nitride, mostly weak ones, the mean differences from our values corrected to CCSD(T) were 8% (0.05 eV) for r²SCAN+rVV10, 10% for rev-vdW-DF2, 12% for ωB97M-V, 15% for RPBE-D3 and 17% for HSE06-D3. In 70 random cases, two searches that were at least as thorough as this one differed by over 0.05 eV in five (by up to 1.2 eV, or about 50%), and in a sixth only one of them found a minimum with the molecule whole. So a lower structure is missed in a few per cent or more. In 25 cases, 1.3 to 2 times the area moved the energy by 0.02 eV on average (1%), and 0.19 at most. In 27 cases on nine crystalline faces, a slab half as thick again moved it by 0.01 eV on average (1%) and 0.08 at most, but on rutile TiO₂(110) the thickness moved it by up to 0.3 eV (12%)."}, "adsorption_energy_eV": {"RPA+rSE": -0.15, "RPA": -0.12, "r²SCAN+rVV10": -0.17, "rev-vdW-DF2": -0.18, "RPBE-D3": -0.21, "HSE06-D3": -0.28, "ωB97M-V": -0.18}, "agreement": "All the methods agree on the sign.", "parts_of_RPA+rSE_eV": {"without_correlation": 0.22, "RPA_correlation": -0.34, "single_excitations": -0.03}, "structure": {"about": "In Å, from the slab's nearest atom, with z along the outward normal.", "cell_ang": [[12.693, 0.0, 0.0], [-6.346, 10.992, 0.0], [0.0, 0.0, 20.0]], "adsorbate": ["Br 1.45 0.86 3.46", "H 0.75 0.44 2.29"], "nearest_atoms_of_the_slab": ["S 0.00 0.00 0.00", "S 1.59 2.75 0.01", "S 3.18 0.00 0.01", "Mo 1.59 0.92 -1.55", "S -1.59 2.75 0.01", "S 1.59 -2.75 0.01", "Mo -1.59 0.92 -1.55", "Mo 0.00 -1.84 -1.55", "S -3.17 0.00 0.01", "S -1.59 -2.75 0.01"]}, "run_times": ["the RPA on PBEsol's orbitals, in the DFT code, 2 runs (48 to 50 atoms): 45 to 47 s each on one H200.", "the RPA on PBEsol's orbitals, for the free adsorbate, in the DFT code (2 atoms): 16 s on one H200."]}